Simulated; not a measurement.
{"formula": "Cu2CoCrO4", "space_group": "P-3m1", "property": "phonon spectrum", "method": {"name": "harmonic phonons by finite displacements in r²SCAN+U", "program": "The DFT code for the forces and phonopy 4.13 for the interpolation, with our own scripts for the force constants and sums", "known_error": "In our tests of r²SCAN on magnetic insulators, mostly with a U, the highest optical frequency at Γ, without any longitudinal shift, was typically 1% from the measured one and at worst 35% (17 crystals), and the entropy, which lacks the spins' part, up to 22% too low (4)."}, "notes": ["The force constants are from frozen waves at 12 distinct wavevectors, on a superlattice that is at least 10 Å across.", "In its magnetic state the force constants repeat in a cell 2 times the primitive one, in which modes are counted.", "The LO–TO splitting is from Born charges and ε∞ found by perturbation theory with PBEsol+U, on the crystal as relaxed in PBEsol+U, with a U of 3.32 eV on Co and 2.8 eV on Cr, so the longitudinal modes and the highest frequency are less sure than the rest.", "The modes are counted in a larger cell than the crystal's primitive one, and each wave holds several of the crystal's own. So Γ, the zone's boundary and a wave that doubles the cell are here the larger cell's, and no frequency counts as the crystal's value at one of those.", "The sums over the modes are given whether or not the crystal survives to each temperature, and leave out anharmonicity, thermal expansion and the spins' part.", "An instability between the calculated wavevectors could be missed, as could a weak one to a uniform strain.", "The Debye temperature is that of a Debye spectrum with the same mean frequency, and can lie far from the usual one, which rests on the sound waves.", "The dispersion's lines are in the reciprocal axes of the conventional cell, and run from Γ up to the wave that doubles the cell in which modes are counted, so each point also has the modes that are folded onto it. A point with * is interpolated, which is least sure for the lowest branches, and can make a real mode imaginary. At ζ = 0 the longitudinal modes have their shift for that direction. The moments make some equivalent directions unlike. Each line is only one of those, and its indices don't say which.", "Wavevectors q are in the reciprocal axes of the conventional cell.", "The remaining notes are on the crystal's structure and ground state.", "r²SCAN binds monovalent Cu in oxides too weakly against divalent Cu and the metal, by about 0.1 eV for each Cu atom in our test against measurement. So it makes Cu₂O unstable against CuO and Cu, though the real one is stable.", "In our tests on oxides, the gap in r²SCAN with a U missed measured ones by 0.5 eV on average, and was about as often too wide as too narrow.", "r²SCAN+U can choose the wrong magnetic order, or give one to a crystal that really has none."], "caution": "The crystal's structure or ground state is in some doubt; see the notes after the results.", "values": {"has_imaginary_modes": false, "highest_frequency_cm-1": 768, "dispersion_in_the_larger_cell_cm-1": {"(ζ, 0, 0)": {"ζ = 0": [0, 0, 0, 59, 59, 91, 99, 110, 111, 111, 113, 145, 145, 205, 233, 245, 258, 261, 269, 287, 313, 385, 417, 432, 464, 472, 475, 488, 508, 509, 512, 513, 519, 538, 539, 539, 552, 556, 583, 632, 638, 669, 674, 710, 713, 720, 733, 748], "ζ = 1/4*": [93, 96, 99, 103, 104, 105, 106, 109, 113, 168, 188, 198, 213, 233, 263, 264, 275, 289, 304, 307, 314, 352, 383, 392, 466, 480, 487, 488, 511, 514, 516, 517, 519, 539, 543, 554, 568, 583, 592, 618, 634, 656, 668, 676, 684, 697, 701, 724], "ζ = 1/2": [92, 92, 100, 100, 110, 110, 113, 113, 202, 202, 231, 231, 236, 236, 270, 270, 287, 287, 313, 313, 416, 416, 425, 425, 465, 465, 487, 487, 508, 508, 510, 510, 539, 539, 541, 541, 550, 550, 555, 555, 639, 639, 665, 665, 676, 676, 712, 712]}, "(ζ, ζ, 0)": {"ζ = 0": [0, 0, 0, 59, 59, 91, 99, 110, 111, 111, 113, 145, 145, 205, 233, 245, 258, 261, 269, 287, 313, 385, 417, 432, 464, 472, 475, 488, 508, 509, 512, 513, 521, 537, 538, 539, 552, 556, 584, 631, 638, 669, 674, 710, 713, 720, 733, 748], "ζ = 1/3*": [93, 98, 101, 103, 103, 106, 108, 112, 122, 204, 216, 223, 230, 235, 243, 264, 297, 298, 319, 342, 356, 373, 381, 382, 451, 471, 484, 492, 508, 511, 523, 525, 529, 544, 546, 547, 557, 570, 592, 618, 636, 637, 655, 677, 681, 682, 690, 718], "ζ = 1/2": [92, 92, 100, 100, 110, 110, 113, 113, 202, 202, 231, 231, 236, 236, 270, 270, 287, 287, 313, 313, 416, 416, 425, 425, 465, 465, 487, 487, 508, 508, 510, 510, 539, 539, 541, 541, 550, 550, 555, 555, 639, 639, 665, 665, 676, 676, 712, 712]}, "(0, 0, ζ)": {"ζ = 0": [0, 0, 0, 59, 59, 91, 99, 110, 111, 111, 113, 145, 145, 205, 233, 245, 258, 261, 269, 287, 313, 385, 417, 432, 464, 472, 475, 488, 508, 509, 512, 513, 518, 522, 538, 539, 552, 556, 582, 585, 637, 669, 674, 710, 713, 733, 748, 758], "ζ = 1/4*": [18, 18, 51, 51, 70, 92, 98, 111, 113, 118, 118, 141, 141, 200, 207, 232, 245, 270, 286, 310, 314, 376, 417, 431, 466, 473, 476, 484, 505, 506, 513, 515, 521, 525, 535, 541, 551, 558, 582, 585, 640, 659, 683, 713, 713, 728, 750, 763], "ζ = 1/2": [35, 35, 36, 36, 95, 95, 111, 112, 131, 131, 131, 131, 134, 139, 209, 230, 245, 270, 286, 314, 347, 353, 418, 430, 469, 474, 476, 479, 502, 504, 514, 518, 523, 527, 534, 542, 551, 559, 581, 584, 646, 648, 687, 712, 719, 721, 752, 768]}}, "density_of_states": {"bin_width_cm-1": 40, "percent_of_modes": [0, 1, 16, 2, 4, 6, 5, 6, 4, 3, 2, 4, 13, 9, 6, 3, 7, 7, 2, 0]}, "mean_frequency_cm-1": 395, "mean_frequency_by_element_cm-1": {"Cu": 170, "Co": 344, "Cr": 331, "O": 537}, "debye_temperature_of_the_mean_frequency_K": 759, "widest_gap_cm-1": 19, "branch_groups": [{"branches": 24, "range_cm-1": [0, 432], "kinetic_energy_percent": {"Cu": 48, "Co": 20, "Cr": 19, "O": 13}}, {"branches": 24, "range_cm-1": [451, 768], "kinetic_energy_percent": {"O": 87}}], "zero_point_energy_meV_per_atom": 73.5, "vibrational_free_energy_meV_per_atom": {"50 K": 73, "100 K": 72, "200 K": 64, "298 K": 49, "600 K": -31, "1000 K": -192}, "vibrational_entropy_J_per_K_mol_atoms": {"50 K": 1.2, "100 K": 4.4, "200 K": 11.4, "298 K": 17.7, "600 K": 32.2, "1000 K": 44.3}, "isochoric_heat_capacity_J_per_K_mol_atoms": {"50 K": 2.8, "100 K": 6.8, "200 K": 13.7, "298 K": 18.0, "600 K": 22.8, "1000 K": 24.1}, "isochoric_specific_heat_at_298_K_J_per_g_K": 0.478, "mean_on_site_force_constant_N_per_m": {"Cu": 174, "Co": 474, "Cr": 400, "O": 290}, "rms_displacement_along_one_axis_at_298_K_Å": {"Cu": 0.092, "Co": 0.052, "Cr": 0.057, "O": 0.065}, "rms_displacement_along_one_axis_at_0_K_Å": {"Cu": 0.046, "Co": 0.032, "Cr": 0.035, "O": 0.048}, "rms_displacement_by_axis_at_298_K_Å": {"Cu": {"c": 0.056, "perpendicular to c": 0.106}, "Co": {"c": 0.053, "perpendicular to c": 0.052}, "Cr": {"c": 0.059, "perpendicular to c": 0.056}, "O": {"c": 0.06, "perpendicular to c": 0.067}}}, "structure": {"cell": {"a": 2.898, "c": 11.349}, "sites": [["Cu", "2d", "1/3", "2/3", 0.2453], ["Co", "1a", 0, 0, 0], ["Cr", "1b", 0, 0, 0.5], ["O", "2d", "1/3", "2/3", 0.0841], ["O", "2d", "1/3", "2/3", 0.4078]], "relaxed_in": "r²SCAN+U (U = 2.3 eV on Co and 1 eV on Cr)", "starting_structure": "a calculated one from the Open Quantum Materials Database"}, "ground_state": {"method": "r²SCAN+U", "program": "dft", "energy_above_hull_meV_per_atom": 17, "magnetic_order": "antiferromagnetic"}, "notes_on_the_results": {"notes": ["At Γ the optical modes are at 59, 59, 91, 99, 110, 111, 111, 113, 145, 145, 205, 233, 245, 258, 261, 269, 287, 313, 385, 417, 432, 464, 472, 475, 488, 508, 509, 512, 513, 518, 522, 538, 539, 552, 556, 582, 585, 637, 669, 674, 710, 713, 720, 733 and 748 cm⁻¹. That is without the field of a longitudinal wave, with which the highest is 758 cm⁻¹.", "On the zone's boundary, where a wave doubles the cell, the lowest mode at each point is 35 cm⁻¹ at q = (0, 0, 1/2), 92 cm⁻¹ at q = (1/2, 0, 0), 93 cm⁻¹ at q = (1/4, 1/4, 0), 95 cm⁻¹ at q = (1/4, 0, 0), 95 cm⁻¹ at q = (1/2, 0, 1/2), 96 cm⁻¹ at q = (0, 1/4, 1/2) and 98 cm⁻¹ at q = (1/4, 1/4, 1/2). The softest has 46% of its kinetic energy on Co, 31% on Cu and 24% on O, and moves the atoms mostly perpendicular to c.", "The forces are those of its calculated antiferromagnetic order at 0 K.", "The remaining notes are on the crystal's structure and ground state.", "A non-collinear magnetic order, of which none was calculated, is likely to be lower.", "In its magnetic order, a distortion strains the crystal by up to 0.2% and shifts atoms by up to 0.02 Å, which is averaged out in the structure that is given."]}, "run_times": {"this_property": ["r²SCAN+U single point, 162 runs (spin-polarised): from 37 s (32 atoms, 64 k-points) to 22 min (64 atoms, 32 k-points) on 16 vCPUs, summing to 20 h.", "PBEsol+U single point (32 atoms, 24 k-points, spin-polarised): 28 s on 4 vCPUs (AMD EPYC).", "PBEsol+U single point (32 atoms, 120 k-points, spin-polarised): 23 s on 16 vCPUs (AMD EPYC).", "PBEsol+U relaxation (32 atoms, 24 k-points, spin-polarised, 6 steps): 20 s on 16 vCPUs (AMD EPYC).", "PBEsol+U single point with band energies, 3 runs (32 atoms, 120 k-points, spin-polarised): from 37 s (bands at 34 k-points) to 49 s (bands at 77 k-points) on 16 vCPUs (AMD EPYC), summing to 2.1 min.", "PBEsol+U DFPT permittivity and Born charges with their ground state (32 atoms, 64 k-points, further k-points of its own for the field's response, spin-polarised): 2.3 min on 16 vCPUs (AMD EPYC).", "phonopy, phonon spectrum and thermal properties from given force constants (16 atoms): 6 s on 4 vCPUs (AMD EPYC).", "phonopy, phonon density of states from given force constants (16 atoms): 3 s on 4 vCPUs (AMD EPYC).", "phonopy, phonon dispersion from given force constants (16 atoms): 2 s on 4 vCPUs (AMD EPYC).", "Together these used 326 vCPU-hours."]}}